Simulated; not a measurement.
{"series": "Ions by the loss of X from P(NEt2)X2, in the gas", "what_changes": "the ligand X", "about": "These values are gathered from the members' own records, and the series may have further members that aren't given here. A pair of members is compared in the methods that have both. The methods disagree on it if two put it in opposite orders, each by more than any stated margin, and it's otherwise too close to tell if one is within that margin. Signs are counted likewise. A percentage is null where the mean size is within the margin. Agreement between methods doesn't show that they're right.", "quantities": [{"quantity": "the threshold at 0 K of dissociative attachment, with the electron on what is lost, in eV", "methods_and_checks": ["A threshold is the least energy that an electron has to bring for the parts at rest, with no barrier or resonance calculated, and a negative one means that the step gives out energy. Single points in PySCF, in a triple-zeta basis with diffuse functions (quadruple zeta for CCSD(T)), on ωB97X-D3(BJ) structures, with a shared spin–orbit shift and, unless the value is vertical, zero-point energy. A member may never have been made. Each ion has the lowest form that any start reached. Other isomers weren't searched for, and may lie lower. Thresholds of attachment aren't checked against measurements."], "members": [{"member": "e⁻ + PH2(NEt2) → PH(NEt2) + H⁻ (X = H)", "ωB97M-V": 2.34, "PBE0-D3(BJ)": 2.37, "r²SCAN-D4": 2.27, "B2GP-PLYP-D3(BJ)": 2.49, "CCSD(T)": 2.38}, {"member": "e⁻ + PMe2(NEt2) → PMe(NEt2) + CH3⁻ (X = Me)", "ωB97M-V": 2.92, "PBE0-D3(BJ)": 2.92, "r²SCAN-D4": 2.76, "B2GP-PLYP-D3(BJ)": 2.89, "CCSD(T)": 2.87}, {"member": "e⁻ + PCl2(NEt2) → PCl(NEt2) + Cl⁻ (X = Cl)", "ωB97M-V": -0.01, "PBE0-D3(BJ)": -0.04, "r²SCAN-D4": -0.13, "B2GP-PLYP-D3(BJ)": -0.07, "CCSD(T)": -0.04}], "agreement": {"margin": 0.05, "all methods": {"on_each_member's_sign": {"agree": 2, "disagree": 0, "too_close_to_tell": 1}, "on_each_pair's_order": {"agree": 3, "disagree": 0}}, "PBE0-D3(BJ) against ωB97M-V": {"on_each_member's_sign": {"agree": 2, "disagree": 0, "too_close_to_tell": 1}, "on_each_pair's_order": {"agree": 3, "disagree": 0}, "mean_difference": 0.0, "mean_absolute_difference_as_percent_of_the_mean_size": 1.1, "mean_absolute_difference_in_changes_between_members_as_percent_of_their_mean_size": 2.0}, "r²SCAN-D4 against ωB97M-V": {"on_each_member's_sign": {"agree": 2, "disagree": 0, "too_close_to_tell": 1}, "on_each_pair's_order": {"agree": 3, "disagree": 0}, "mean_difference": -0.117, "mean_absolute_difference_as_percent_of_the_mean_size": 6.6, "mean_absolute_difference_in_changes_between_members_as_percent_of_their_mean_size": 3.1}, "B2GP-PLYP-D3(BJ) against ωB97M-V": {"on_each_member's_sign": {"agree": 2, "disagree": 0, "too_close_to_tell": 1}, "on_each_pair's_order": {"agree": 3, "disagree": 0}, "mean_difference": 0.02, "mean_absolute_difference_as_percent_of_the_mean_size": 4.6, "mean_absolute_difference_in_changes_between_members_as_percent_of_their_mean_size": 7.2}, "CCSD(T) against ωB97M-V": {"on_each_member's_sign": {"agree": 2, "disagree": 0, "too_close_to_tell": 1}, "on_each_pair's_order": {"agree": 3, "disagree": 0}, "mean_difference": -0.0133, "mean_absolute_difference_as_percent_of_the_mean_size": 2.3, "mean_absolute_difference_in_changes_between_members_as_percent_of_their_mean_size": 3.1}}}, {"quantity": "the threshold at 0 K of dissociative ionisation, in eV", "methods_and_checks": ["A threshold is the least energy that an electron has to bring for the parts at rest, with no barrier or resonance calculated, and a negative one means that the step gives out energy. Single points in PySCF, in a triple-zeta basis with diffuse functions (quadruple zeta for CCSD(T)), on ωB97X-D3(BJ) structures, with a shared spin–orbit shift and, unless the value is vertical, zero-point energy. A member may never have been made. Each ion has the lowest form that any start reached. Other isomers weren't searched for, and may lie lower. The check that follows covers only the members that are marked as within it. On 16 measured thresholds of dissociative ionisation (of halomethanes, three hydrides and three carbonyls), ωB97M-V is off by a mean of 0.25 eV (2.1%), which passes the limit of 3% that was set beforehand, as do its trends."], "members": [{"member": "e⁻ + PH2(NEt2) → PH(NEt2)⁺ + H + 2 e⁻ (X = H)", "ωB97M-V": 9.55, "PBE0-D3(BJ)": 9.54, "r²SCAN-D4": 9.53, "B2GP-PLYP-D3(BJ)": 9.44, "CCSD(T)": 9.54}, {"member": "e⁻ + PMe2(NEt2) → PMe(NEt2)⁺ + CH3 + 2 e⁻ (X = Me)", "ωB97M-V": 8.95, "PBE0-D3(BJ)": 8.96, "r²SCAN-D4": 8.75, "B2GP-PLYP-D3(BJ)": 8.82, "CCSD(T)": 8.93}, {"member": "e⁻ + PCl2(NEt2) → PCl(NEt2)⁺ + Cl + 2 e⁻ (X = Cl)", "ωB97M-V": 9.93, "PBE0-D3(BJ)": 9.98, "r²SCAN-D4": 9.92, "B2GP-PLYP-D3(BJ)": 9.8, "CCSD(T)": 9.85}], "agreement": {"margin": 0.05, "all methods": {"on_each_member's_sign": {"agree": 3, "disagree": 0}, "on_each_pair's_order": {"agree": 3, "disagree": 0}}, "PBE0-D3(BJ) against ωB97M-V": {"on_each_member's_sign": {"agree": 3, "disagree": 0}, "on_each_pair's_order": {"agree": 3, "disagree": 0}, "mean_difference": 0.0167, "mean_absolute_difference_as_percent_of_the_mean_size": 0.2, "mean_absolute_difference_in_changes_between_members_as_percent_of_their_mean_size": 6.1}, "r²SCAN-D4 against ωB97M-V": {"on_each_member's_sign": {"agree": 3, "disagree": 0}, "on_each_pair's_order": {"agree": 3, "disagree": 0}, "mean_difference": -0.0767, "mean_absolute_difference_as_percent_of_the_mean_size": 0.8, "mean_absolute_difference_in_changes_between_members_as_percent_of_their_mean_size": 19.4}, "B2GP-PLYP-D3(BJ) against ωB97M-V": {"on_each_member's_sign": {"agree": 3, "disagree": 0}, "on_each_pair's_order": {"agree": 3, "disagree": 0}, "mean_difference": -0.123, "mean_absolute_difference_as_percent_of_the_mean_size": 1.3, "mean_absolute_difference_in_changes_between_members_as_percent_of_their_mean_size": 2.0}, "CCSD(T) against ωB97M-V": {"on_each_member's_sign": {"agree": 3, "disagree": 0}, "on_each_pair's_order": {"agree": 3, "disagree": 0}, "mean_difference": -0.0367, "mean_absolute_difference_as_percent_of_the_mean_size": 0.4, "mean_absolute_difference_in_changes_between_members_as_percent_of_their_mean_size": 7.1}}}, {"quantity": "the threshold at 0 K of dissociative attachment, with the electron on what remains, in eV", "methods_and_checks": ["A threshold is the least energy that an electron has to bring for the parts at rest, with no barrier or resonance calculated, and a negative one means that the step gives out energy. Single points in PySCF, in a triple-zeta basis with diffuse functions (quadruple zeta for CCSD(T)), on ωB97X-D3(BJ) structures, with a shared spin–orbit shift and, unless the value is vertical, zero-point energy. A member may never have been made. Each ion has the lowest form that any start reached. Other isomers weren't searched for, and may lie lower. Thresholds of attachment aren't checked against measurements."], "members": [{"member": "e⁻ + PH2(NEt2) → PH(NEt2)⁻ + H (X = H)", "ωB97M-V": 2.36, "PBE0-D3(BJ)": 2.31, "r²SCAN-D4": 2.3, "B2GP-PLYP-D3(BJ)": 2.35, "CCSD(T)": 2.32}, {"member": "e⁻ + PMe2(NEt2) → PMe(NEt2)⁻ + CH3 (X = Me)", "ωB97M-V": 2.44, "PBE0-D3(BJ)": 2.41, "r²SCAN-D4": 2.2, "B2GP-PLYP-D3(BJ)": 2.38, "CCSD(T)": 2.34}, {"member": "e⁻ + PCl2(NEt2) → PCl(NEt2)⁻ + Cl (X = Cl)", "ωB97M-V": 2.3, "PBE0-D3(BJ)": 2.35, "r²SCAN-D4": 2.34, "B2GP-PLYP-D3(BJ)": 2.25, "CCSD(T)": 2.18}], "agreement": {"margin": 0.05, "all methods": {"on_each_member's_sign": {"agree": 3, "disagree": 0}, "on_each_pair's_order": {"agree": 0, "disagree": 2, "too_close_to_tell": 1}}, "PBE0-D3(BJ) against ωB97M-V": {"on_each_member's_sign": {"agree": 3, "disagree": 0}, "on_each_pair's_order": {"agree": 2, "disagree": 0, "too_close_to_tell": 1}, "mean_difference": -0.01, "mean_absolute_difference_as_percent_of_the_mean_size": 1.8, "mean_absolute_difference_in_changes_between_members_as_percent_of_their_mean_size": 71.4}, "r²SCAN-D4 against ωB97M-V": {"on_each_member's_sign": {"agree": 3, "disagree": 0}, "on_each_pair's_order": {"agree": 0, "disagree": 2, "too_close_to_tell": 1}, "mean_difference": -0.0867, "mean_absolute_difference_as_percent_of_the_mean_size": 4.8, "mean_absolute_difference_in_changes_between_members_as_percent_of_their_mean_size": 200.0}, "B2GP-PLYP-D3(BJ) against ωB97M-V": {"on_each_member's_sign": {"agree": 3, "disagree": 0}, "on_each_pair's_order": {"agree": 2, "disagree": 0, "too_close_to_tell": 1}, "mean_difference": -0.04, "mean_absolute_difference_as_percent_of_the_mean_size": 1.7, "mean_absolute_difference_in_changes_between_members_as_percent_of_their_mean_size": 35.7}, "CCSD(T) against ωB97M-V": {"on_each_member's_sign": {"agree": 3, "disagree": 0}, "on_each_pair's_order": {"agree": 2, "disagree": 0, "too_close_to_tell": 1}, "mean_difference": -0.0867, "mean_absolute_difference_as_percent_of_the_mean_size": 3.7, "mean_absolute_difference_in_changes_between_members_as_percent_of_their_mean_size": 57.1}}}]}